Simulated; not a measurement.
{"formula": "Rh2PtSn4", "space_group": "R-3m", "property": "optical response and colour of a metal", "method": {"name": "r²SCAN", "program": "dft", "known_error": "In our tests on 21 metals, its reflectance near 633 nm missed the measured one by 4 percentage points in the median, but by 19 to 28 in copper, TiN and AuAl₂, and in an earlier test by 38 in VN."}, "notes": ["The spectrum is that of independent particles, without local fields or spin–orbit coupling. The free electrons' damping isn't calculated, but taken as 0.1 eV. The transitions between bands are smeared by 0.1 eV, and their lifetimes, which would smooth peaks and dips, are left out.", "A reflectance is a flat surface's at normal incidence, and the colour is that of its mirror reflection in daylight. They and ε are means over polarisations. The film is free-standing and has that mean ε, and the sunlight is AM1.5G. The sphere is far smaller than the wavelength, and a value for a range is a mean over photon energy. The dip is the lowest clear local minimum from 390 to 750 nm, and its place is only rough.", "The lowest plasmon is taken as the first energy at which ε₁ rises through zero with an ε₂ under 2, or under 5 if that zero is sharp. The strongest peak of energy loss can lie far higher. Over 8 eV ε₁ often grazes zero, so the plasmon can be many eV wide, and another zero could have counted. Its energy hasn't been tested against measurement."], "structure": {"cell": {"a": 4.164, "c": 28.455}, "sites": [["Rh", "6c", 0, 0, 0.0976], ["Pt", "3a", 0, 0, 0], ["Sn", "6c", 0, 0, 0.1982], ["Sn", "6c", 0, 0, 0.3811]], "relaxed_in": "r²SCAN", "starting_structure": "a calculated one from the Alexandria database"}, "values": {"unscreened_plasma_energy_of_free_electrons_eV": 5.67, "least_unscreened_plasma_energy_over_polarisations_eV": 3.8, "polarisation_of_plasmon_and_onset": "across c", "lowest_plasmon_eV": 15.27, "interband_onset_eV": null, "reflectance_percent": {"450 nm": 50, "550 nm": 48, "633 nm": 49, "650 nm": 50}, "permittivity_at_633_nm": {"ε1": -0.65, "ε2": 13}, "dip_in_reflectance": {"wavelength_nm": 580, "reflectance_percent": 47}, "interband_ε2": {"0.5 eV": 44, "0.75 eV": 49, "1 eV": 26, "1.25 eV": 19, "1.5 eV": 15, "2 eV": 12, "3 eV": 14, "5 eV": 9.0}, "plasmonic_quality_−ε1/ε2_at_633_nm": 0.05, "colour_CIELAB": {"L*": 74, "a*": 2, "b*": -2, "C*": 3}, "sunlight_absorbed_by_an_opaque_piece_percent": 40, "daylight_through_a_10_nm_film_percent": 32, "width_of_hyperbolic_range_eV": 0.0, "absorption_of_a_small_sphere_in_water_um2_per_um3": {"400 to 700 nm": 15, "700 to 1350 nm": 6.7}, "mean_interband_ε2_from_800_to_2500_nm": 30}, "ground_state": {"method": "r²SCAN", "program": "dft", "energy_above_hull_meV_per_atom": 33, "magnetic_order": "none"}, "notes_on_the_results": {"notes": ["The free electrons' plasma energy is 5.67 eV (6.4 across c and 3.8 along c). The plasmon is given for light polarised across c, where the crystal conducts best. With the transitions between bands, the lowest plasmon lies at 15.27 eV, where that polarisation's ε₁ rises through zero and ε₂, with the free electrons' part, is 1.0.", "Up to 8 eV, the mean ε₂ of the transitions between bands has local peaks of 47 at 0.7 eV and 15 at 2.8 eV. For light polarised across c, the ε₂ of the transitions between bands is already over 1 at 0.3 eV, the lowest energy that is looked at, so no onset is given. A clear window, in which it stays under 1 just above the plasmon, is looked for only where the plasmon lies under 5 eV.", "At 633 nm, by axis, ε is −4.4 + 14i across c and 6.8 + 9.6i along c. Depending on the polarisation, it reflects 55% across c and 35% along c, a contrast of 20 points.", "The absorption of a small sphere of it in water has no strong, clear peak between 0.5 and 5 eV, but rises to 60 μm² per μm³ by 5 eV. The sphere's plasmon needs ε₁ near −3.5 and a small ε₂.", "From 1.43 eV to 4.27 eV, ε₁ is negative for one polarisation and positive for another. But to count as hyperbolic it has to be larger in size than ε₂ in both, and no such range is 0.05 eV wide. Within that stretch it comes nearest at 1.77 eV, where ε is −8.7 + 15i across c and 5.7 + 9.8i along c."]}, "run_times": {"this_property": ["r²SCAN single point with independent-particle optics (7 atoms, 512 k-points, 113 bands, k·p interpolation between the k-points): 46 s on 4 vCPUs (AMD EPYC)."]}}